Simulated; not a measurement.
{"formula": "NaAu2", "space_group": "Fd-3m", "property": "Mössbauer parameters", "of": {"nucleus": "197Au"}, "method": {"name": "r²SCAN", "program": "dft", "known_error": "Those of linear gold(I) were 11 to 38% too small, and those of square-planar gold(III) up to 1.9 mm/s off, most of all where the measured one is near zero."}, "notes": ["Spin–orbit coupling is left out, which can move the gradients at and beside Au. In our tests it moved some heavy elements' by next to nothing, and Bi's in Bi₂Se₃ by over half."], "caution": "The crystal's structure or ground state is in some doubt; see the notes after the results.", "structure": {"origin_choice": 2, "cell": {"a": 7.846}, "sites": [["Na", "8a", 0.125, 0.125, 0.125], ["Au", "16d", 0.5, 0.5, 0.5]], "relaxed_in": "r²SCAN", "starting_structure": "a measured one from the Crystallography Open Database"}, "values": {"sites": {"Au": {"isomer_shift_mm_per_s": null, "quadrupole_splitting_mm_per_s": -3.18, "Vzz_1e21_V_per_m2": -30.0, "asymmetry": 0, "Vzz_axis": "along ⟨111⟩"}}}, "measured": ["The measured quadrupole splitting of its Au atoms is 3.743 mm/s, at 4.2 K, by Mössbauer spectroscopy (quoted by Schwerdtfeger et al., The Journal of Chemical Physics, 2005)."], "ground_state": {"method": "r²SCAN", "program": "dft", "energy_above_hull_meV_per_atom": 0, "magnetic_order": "none"}, "notes_on_the_results": {"notes": ["The parameters are for atoms at rest. Velocities are for the γ ray of 77.3 keV. The splitting has the sign of eQVzz, for the ground level's tabulated quadrupole moment Q of +547 mb (Stone, IAEA, INDC(NDS)-0833, 2021).", "At Au the isomer shift comes out as +2.32 mm/s.", "By Löwdin's projections in the DFT code, Au's d orbitals hold 9.78 electrons, and dxy + dx²−y² − (dxz + dyz)/2 − dz² is +0.07, with z along the axis of Vzz. These counts move charge from anions to cations, so they compare only between sites with like neighbours, and to about 0.03 electron. A positive imbalance makes Vzz more positive, but uneven p orbitals, which aren't counted, often outweigh it.", "The isomer shift is against a source in Pt, from the density at the nucleus by a straight line that is fitted to the measured shifts of 12 sites. It misses those by nearly a fifth of their range, so the shift isn't given as a value.", "The remaining notes are on the crystal's structure and ground state.", "Learned potentials relaxed some other structures of this formula and put them higher, and DFT didn't calculate them, so one may still be lower."]}, "run_times": {"this_property": ["r²SCAN single point with electric field gradients (6 atoms, 15×15×15 k-mesh): 36 s on 4 vCPUs (Intel Xeon).", "r²SCAN single point with electric field gradients on a coarser k-mesh as a check (6 atoms, 12×12×12 k-mesh): 13 s on 4 vCPUs (Intel Xeon).", "r²SCAN single point (6 atoms, 9×9×9 k-mesh): 8 s on 4 vCPUs (AMD EPYC).", "Together these used 3.8 vCPU-minutes."]}}